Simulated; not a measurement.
{"formula": "Sr3V2H2O5", "space_group": "Immm", "property": "surface energy and band edges", "of": {"face": "(1 0 1)", "termination": "half a plane of Sr, with H at 0.35 Å, Sr at 0.67 Å and O at 1.11 Å beneath it as cut"}, "method": {"name": "r²SCAN on a slab, with HSE06 for the band edges that are marked so", "program": "dft", "known_error": "Magnets with a gap are untested, and on ten faces of other crystals ionisation energies were on average 0.8 eV too low in r²SCAN and 0.4 eV off in HSE06, and up to 1.7 and 1.1 too low."}, "notes": ["The slab was started in the crystal's magnetic order, and no other was tried at the face.", "The moments are sizes, for each element's outermost atoms, however deep those lie. Each is within a sphere whose radius is about 0.4 of its atom's shortest bond, so a change in that bond at the face changes the value by that alone.", "The cut leaves half of one plane on each side, and a face that ends in a whole plane can have very different values.", "The cut breaks 24.5 Sr–O (2.62 to 2.68 Å), 4.9 Sr–H (2.78 Å) and 4.9 V–H (1.83 Å) bonds per nm², for the two new faces together.", "The slab's atoms weren't shaken in DFT, so any distortion that orders the orbitals at the face may have been missed. In our tests with a U on six faces whose ions have a choice of orbitals, shaking lowered two surface energies, by 12 and 23%.", "The slab is bare and stoichiometric. A learned potential (PET-OMat) chose its cut and starting positions, from which r²SCAN relaxed it, with its middle held. A reconstruction may have been missed.", "The remaining notes are on the crystal's structure and ground state.", "r²SCAN can choose the wrong magnetic order, or give one to a crystal that really has none."], "caution": "The crystal's structure or ground state is in some doubt; see the notes after the results.", "structure": {"cell": {"a": 3.66, "b": 3.908, "c": 20.593}, "sites": [["Sr", "2a", 0, 0, 0], ["Sr", "4i", 0, 0, 0.1861], ["V", "4i", 0, 0, 0.4035], ["O", "2c", 0.5, 0.5, 0], ["O", "4i", 0, 0, 0.3071], ["O", "4j", 0.5, 0, 0.0951], ["H", "4j", 0.5, 0, 0.4037]], "relaxed_in": "r²SCAN", "starting_structure": "a calculated one from the Materials Cloud three-dimensional crystals database, as copied in the data set Massive Atomic Diversity", "slab": {"atoms": 120, "thickness_A": 18.0, "surface_cell": {"a": 7.82, "b": 10.64, "gamma": 100.6}}}, "values": {"surface_energy_J_per_m2": 1.18, "ionisation_energy_eV": 1.91, "electron_affinity_eV": 1.2, "ionisation_energy_hse06_eV": 2.94, "electron_affinity_hse06_eV": 0.33, "gap_at_face_eV": 0.71, "tensile_surface_stress_averaged_over_directions_N_per_m": 0.6, "outer_atoms_move_out_from_slab_middle_A": {"Sr": -0.32}, "moment_within_spheres_of_topmost_atoms_μB": {"V": 1.22}, "their_moment_within_spheres_in_the_crystal_μB": {"V": 1.27}}, "ground_state": {"method": "r²SCAN", "program": "dft", "energy_above_hull_meV_per_atom": 0, "magnetic_order": "antiferromagnetic"}, "notes_on_the_results": {"notes": ["Another cut of this face gives 1.26 J/m², as the mean of its two sides.", "The remaining notes are on the crystal's structure and ground state.", "Without a U, the gap in r²SCAN of a compound with moments on an open d shell can be several times too narrow."]}, "run_times": {"this_property": ["The learned potential PET-OMat, first guess at the structure, which DFT may not use (24 atoms): 10 s on 4 vCPUs (AMD EPYC).", "The learned potential PET-OMat, screening and relaxations of candidate slabs, 4 runs: from 58 s (at most 96 atoms, 1 face) to 6.8 min (at most 96 atoms, 10 faces) on 16 vCPUs, summing to 13 min.", "r²SCAN relaxation in a fixed cell, 10 runs (spin-polarised, cell with vacuum): from 12 s (24 atoms, 25 k-points, 3 steps) to 7.6 min (144 atoms, 6 k-points, 7 steps) on 16 vCPUs (AMD EPYC), summing to 36 min.", "r²SCAN single point, 21 runs (spin-polarised): from 12 s (24 atoms, 36 k-points, cell with vacuum) to 21 min (120 atoms, 42 k-points, cell with vacuum) on 16 vCPUs (AMD EPYC), summing to 70 min.", "r²SCAN single point (24 atoms, 9 k-points, spin-polarised, cell with vacuum): 21 s on 4 vCPUs (AMD EPYC).", "r²SCAN single point with band energies, 6 runs (spin-polarised): from 11 s (24 atoms, 80 k-points, bands at 1 k-point) to 14 min (144 atoms, 12 k-points, bands at 17 k-points, cell with vacuum) on 16 vCPUs (AMD EPYC), summing to 38 min.", "r²SCAN single point with band energies (24 atoms, 32 k-points, bands at 1 k-point, spin-polarised): 13 s on 4 vCPUs (AMD EPYC).", "HSE06 single point with band energies (24 atoms, 32 k-points, bands at 3 k-points, spin-polarised): 54 s on 16 vCPUs (AMD EPYC).", "HSE06 single point, 5 runs (spin-polarised, cell with vacuum): from 61 s (24 atoms, 9 k-points) to 19 min (96 atoms, 6 k-points) on 16 vCPUs (AMD EPYC), summing to 57 min.", "Together these used 57 vCPU-hours.", "These runs were for 5 cuts of its faces together."]}}